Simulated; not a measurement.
{"formula": "RbRuH2Cl8", "space_group": "P-1", "property": "effective masses", "method": {"name": "r²SCAN+rVV10 without spin–orbit coupling or phonons, as the bare bands' conductivity masses, averaged over each edge's carriers at 300 K", "program": "The DFT code and BoltzTraP2 26.3.1"}, "notes": ["A carrier's mass is the harmonic mean over directions.", "The distance to the next band is the least at one k-point, among the states within 0.1 eV of the edge.", "The moments are held in their order, which a real crystal may have lost at 300 K. Another order, even of nearly the same energy, can halve or double a heavy mass.", "Values are capped at 50 mₑ. A heavier mass is only rough, and the interpolation's noise can make it far too light.", "The remaining notes are on the crystal's structure and ground state.", "Without a U, the gap in r²SCAN+rVV10 of a compound with moments on an open d shell can be several times too narrow.", "r²SCAN+rVV10 can choose the wrong magnetic order, or give one to a crystal that really has none."], "caution": "Some of these results are doubtful; see the notes after them.", "values": {"electron_mass_mₑ": 27, "electron_masses_by_direction_mₑ": {"at 5° from [01−1]": 20, "at 14° from the normal to the bc plane": 24, "at 18° from [111]": "over 50"}, "electron_density_of_states_mass_mₑ": 11, "effective_density_of_conduction_states_at_300_K_per_cm3": 8.8e+20, "distance_to_the_next_conduction_band_of_its_spin_eV": 0.01, "hole_mass_mₑ": 7.7, "hole_masses_by_direction_mₑ": {"at 18° from [1−10]": 4.0, "at 19° from [110]": 9.3, "at 12° from the normal to the ab plane": 31}, "hole_density_of_states_mass_mₑ": 10, "effective_density_of_valence_states_at_300_K_per_cm3": 8e+20, "distance_to_the_next_valence_band_of_its_spin_eV": 0.0}, "structure": {"cell": {"a": 6.051, "b": 6.239, "c": 7.615, "alpha": 84.12, "beta": 77.51, "gamma": 80.33}, "sites": [["Rb", "1a", 0, 0, 0], ["Ru", "1f", 0.5, 0, 0.5], ["H", "2i", 0.3695, 0.4146, 0.2008], ["Cl", "2i", 0.1416, 0.1977, 0.5518], ["Cl", "2i", 0.208, 0.457, 0.1065], ["Cl", "2i", 0.3546, 0.6969, 0.6561], ["Cl", "2i", 0.4442, 0.8935, 0.2332]], "relaxed_in": "r²SCAN+rVV10", "starting_structure": "a calculated one from the Alexandria database"}, "ground_state": {"method": "r²SCAN+rVV10", "program": "dft", "energy_above_hull_meV_per_atom": 11, "magnetic_order": "antiferromagnetic"}, "notes_on_the_results": {"notes": ["Electrons: 20.3 mₑ at 5° from [01−1], 23.7 at 14° from the normal to the bc plane and 52 at 18° from [111], with a harmonic mean of 27.2. Their density-of-states mass, with all bands and valleys, is 10.7 mₑ. At the edge's own wavevector, the next band of its spin lies 0.08 eV higher. Among the states within 0.1 eV of the edge, that vertical distance falls to about 0.01 eV.", "The gap of these bands, 1.09 eV, is well under HSE06's, 1.94, so their edges may be other states than the real ones, or have other shapes.", "The magnetic cell is twice as large as the crystal's primitive cell. That folds the bands, so the next band can be the same one, brought from another wavevector.", "The remaining notes are on the crystal's structure and ground state.", "The ground state leaves out spin–orbit coupling, which is strong on Ru, and can change or remove the moments, and with them the order and any gap."], "on_the_method": {"known_error": "We have no test on magnets or on bands as narrow as its electrons' and holes', whose masses depend strongly on the functional, and whose real carriers often hop as small polarons."}}, "run_times": {"this_property": ["r²SCAN+rVV10 single point with band energies, 6 runs (24 atoms, 72 k-points, spin-polarised): from 13 s (bands at 21 k-points) to 1.8 min (bands at 320 k-points) on 16 vCPUs, summing to 5.7 min.", "BoltzTraP2, band interpolation and Boltzmann transport (24 atoms, 24 bands, 332 irreducible k-points): 8 s on 4 vCPUs (AMD EPYC).", "Together these used 91 vCPU-minutes."]}}